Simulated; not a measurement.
{"material": "amorphous La₂Hf₂O₇", "defect": "C in place of O", "method": "These results are calculated by density functional theory, in the hybrid HSE06 unless a key names another functional. The film is modelled by 6 periodic cells, with no surface, which were chosen from 8 for a low energy and a wide gap. First the learned potential PET-MAD-S 1.6 quenched them from the melt at about 80 K/ps, with springs to keep hot anions from pairing. r²SCAN then aged each by keeping whichever of over 100 local disturbances lowered it, and r²SCAN+rVV10 relaxed it to zero stress. Plain r²SCAN then relaxed its atoms once more. Each site is a random O atom of a cell. The film only relaxes about the defect, and isn't melted or annealed with it, so an impurity that was there during growth may be bonded otherwise. Our plane-wave PAW DFT code relaxed each charge at fixed volume and spin, first in r²SCAN (500 eV) from distorted starts and from the neighbouring charges' structures, and then in HSE06 (450 eV) from the best of those, at Γ. Spin–orbit coupling and zero-point motion are left out. Charged cells have Kumagai and Oba's correction, and vertical levels that of Gake et al., both in our own code, with the film's dielectric constants from perturbation theory in r²SCAN, at Γ in one to three of its cells.", "known_error": "In our tests, mostly on vacancies, H and main-group guests in oxides and nitrides, a site's thermodynamic level in HSE06 moved by 0.05 eV in VASP at the same structures (root mean square), by 0.2 in a cell four times as large, and by 0.2 with 60% more starts, which moved a mean of six sites by 0.1. Most hardly moved, and a few by 1 eV or more. Those starts moved HSE06's vertical levels by 0.4 eV, and formation energies in both HSE06 and r²SCAN by 0.2, apart from two sites in Si₃N₄. Where we compared them, HSE06's gaps of such cells lay from about 1.5 eV under measured ones (SiO₂ and AlN) to about 1 over (Nb₂O₅), so whether a level near an edge is in a real film's gap isn't settled.", "check_against_measurements": "In HSE06, eleven vertical levels in amorphous oxides were 0.9 eV from measured absorption, photoemission and detrapping energies (root mean square), which misses our bar of 0.6, though an absorption also has the attraction that these leave out. The error in a change was 1.2 eV, against 2.1 for predicting none. HSE06's thermodynamic levels in two silicate glasses failed against redox potentials in melts: under 80% of pairs were in order, and changes were worse than predicting none. A melt compensates each charge and these cells don't, and the errors follow the defect's charge, by about 1 eV for each unit.", "definitions": "A level is the Fermi level at which two relaxed charges are equal in energy, whatever barrier lies between them. A vertical level keeps the atoms of its first charge, and has no attraction between electron and hole. Each method's edges are its own highest filled and lowest empty levels of the same cell with nothing added. They can be tail states, and they and the film's own traps can lie on the miscoordinated atoms that a fast quench leaves. U is the level at which a charge gains an electron less that at which it loses one. It is given only at sites where every carrier is on or beside the defect, so its mean needn't be the difference of the mean levels. A carrier counts as spread if under about half of it lies in a sphere of 15 atoms' volume. So small a cell can't hold a shallow, hydrogen-like state. A state with no unpaired electron is spin-restricted. Each method has its own state of each charge, which is the lowest that it found, except that one with a spread carrier has to be 0.7 eV lower to count, and one with a carrier trapped elsewhere 0.5 eV. Charges that weren't tried can be lower, as the film itself can trap further carriers. A bond is any contact within 0.45 Å of the covalent radii's sum that no third atom bridges at over 80°. Formation energies have the Fermi level at the method's own valence edge, and exchange atoms with graphite and O₂ molecules. They leave out what the glass itself gained, where undoing the defect shows a gain. An atom's spin or share is that in its Voronoi cell.", "charges_tried": ["+2", "+1", "0", "−1", "−2"], "site": "6 of 6", "place_angstrom": [10.41, 2.08, 5.74], "bonds_of_the_O_that_was_there_in_r2scan": "Hf at 1.98, La at 2.50, La at 2.71, La at 2.75 Å", "the_host_cells_atoms_by_number_of_bonds_in_r2scan": {"Hf": {"5": 4, "6": 14, "7": 2}, "La": {"6": 4, "7": 9, "8": 5, "9": 2}, "O": {"2": 1, "3": 21, "4": 42, "5": 6}}, "structure_before_relaxing_made_from_the_r2scan_host": {"lattice_angstrom": [[11.973, 0.012, -0.016], [0.012, 11.508, 0.212], [-0.016, 0.212, 11.864]], "positions_angstrom": {"Hf1": [10.9, 8.78, 0.99], "Hf2": [3.92, 0.86, 1.84], "Hf3": [9.45, 5.46, 1.8], "Hf4": [9.27, 10.2, 3.89], "Hf5": [8.65, 1.18, 5.83], "Hf6": [4.25, 6.59, 11.87], "Hf7": [7.17, 8.14, 1.82], "Hf8": [6.09, 4.37, 1.38], "Hf9": [9.15, 7.22, 5.05], "Hf10": [11.03, 8.84, 9.64], "Hf11": [0.16, 7.12, 3.67], "Hf12": [0.61, 10.91, 2.6], "Hf13": [4.72, 2.57, 11.09], "Hf14": [8.32, 10.14, 11.08], "Hf15": [2.32, 0.95, 8.49], "Hf16": [7.51, 0.7, 1.78], "Hf17": [5.43, 7.11, 8.13], "Hf18": [0.5, 5.85, 0.44], "Hf19": [10.63, 4.83, 9.7], "Hf20": [2.55, 6.43, 5.72], "La21": [7.87, 6.75, 10.68], "La22": [3.52, 3.91, 7.59], "La23": [8.17, 9.4, 7.57], "La24": [10.73, 2.1, 3.0], "La25": [4.81, 10.02, 10.86], "La26": [6.11, 0.85, 8.06], "La27": [2.03, 1.14, 5.18], "La28": [2.38, 4.13, 2.82], "La29": [5.77, 9.95, 4.69], "La30": [3.11, 8.36, 2.64], "La31": [7.88, 4.62, 7.47], "La32": [3.19, 9.53, 7.08], "La33": [0.95, 2.59, 11.42], "La34": [10.92, 1.36, 8.3], "La35": [1.48, 6.65, 9.14], "La36": [11.65, 9.63, 6.37], "La37": [8.36, 2.73, 11.12], "La38": [5.54, 2.18, 4.71], "La39": [11.76, 4.17, 5.85], "La40": [5.72, 6.07, 4.36], "O41": [1.28, 5.56, 4.44], "O42": [7.33, 2.75, 6.08], "O43": [3.36, 7.13, 7.6], "O44": [3.71, 10.76, 5.29], "O45": [0.57, 4.78, 10.4], "O46": [0.65, 4.05, 1.26], "O47": [6.18, 4.0, 3.33], "O48": [9.81, 8.0, 6.74], "O49": [10.39, 4.13, 7.82], "O50": [10.37, 5.54, 11.78], "O51": [1.6, 6.52, 2.13], "O52": [5.59, 8.24, 2.98], "O53": [10.62, 2.73, 10.26], "O54": [3.95, 7.62, 4.88], "O55": [0.37, 1.1, 1.44], "O56": [0.27, 11.3, 4.45], "O57": [4.21, 1.91, 6.73], "O58": [7.97, 4.56, 0.73], "O59": [7.68, 6.02, 5.65], "O60": [5.67, 0.47, 2.84], "O61": [3.89, 11.07, 8.88], "O62": [7.95, 8.91, 4.85], "O63": [5.5, 5.18, 7.59], "O64": [4.57, 0.56, 11.78], "O65": [6.98, 10.54, 9.57], "O66": [6.76, 0.09, 5.89], "O67": [8.96, 8.67, 9.75], "O68": [10.04, 4.19, 3.05], "O69": [8.24, 6.74, 2.93], "O70": [0.88, 0.83, 9.75], "O71": [9.0, 8.17, 0.66], "O72": [8.63, 1.03, 7.84], "O73": [10.56, 8.61, 4.11], "O74": [3.9, 8.3, 0.52], "O75": [3.51, 2.04, 3.46], "O76": [5.0, 4.6, 11.41], "O77": [1.57, 5.28, 7.17], "O78": [6.25, 2.41, 9.78], "O79": [0.03, 8.04, 11.41], "O80": [7.87, 0.39, 11.73], "O81": [1.45, 2.37, 7.29], "O82": [3.27, 2.47, 9.64], "O83": [7.38, 6.99, 8.41], "O84": [0.79, 8.71, 8.48], "O85": [0.81, 2.84, 4.17], "O86": [2.38, 6.3, 11.37], "O87": [0.66, 8.92, 2.25], "O88": [4.34, 5.53, 1.93], "O89": [7.73, 10.12, 2.48], "O90": [8.55, 4.74, 9.77], "O91": [3.21, 2.45, 0.76], "O92": [10.98, 6.78, 9.23], "O93": [10.46, 10.18, 11.24], "O94": [8.55, 0.73, 3.67], "O95": [9.59, 10.79, 5.82], "O96": [1.53, 11.2, 7.26], "O97": [5.04, 7.38, 10.07], "O98": [10.53, 10.5, 2.21], "O99": [6.37, 6.52, 0.77], "O100": [2.69, 10.86, 2.4], "O101": [8.95, 1.99, 1.43], "O102": [11.03, 6.82, 1.89], "O103": [10.78, 6.1, 4.76], "O104": [10.59, 10.38, 8.38], "O105": [6.18, 2.34, 0.9], "O106": [5.63, 8.85, 7.11], "O107": [6.72, 9.26, 11.9], "O108": [1.3, 8.08, 5.16], "O109": [3.8, 4.85, 5.26], "C110": [10.41, 2.08, 5.74]}}, "gap_in_hse06_ev": 5.37, "gap_in_r2scan_ev": 4.3, "levels": [{"charges": "+2/+1", "above_valence_edge_in_hse06_ev": 2.91, "below_conduction_edge_in_hse06_ev": 2.46, "above_valence_edge_in_r2scan_ev": 2.17}, {"charges": "+1/0", "above_valence_edge_in_hse06_ev": 3.55, "below_conduction_edge_in_hse06_ev": 1.82, "above_valence_edge_in_r2scan_ev": 2.79}, {"charges": "0/−1", "above_valence_edge_in_hse06_ev": 3.73, "below_conduction_edge_in_hse06_ev": 1.64, "above_valence_edge_in_r2scan_ev": 2.75}, {"charges": "−1/−2", "above_valence_edge_in_hse06_ev": 3.8, "below_conduction_edge_in_hse06_ev": 1.57, "above_valence_edge_in_r2scan_ev": 3.02}], "vertical_levels": [{"from_charge": "+2", "to_charge": "+1", "above_valence_edge_in_hse06_ev": 4.0, "below_conduction_edge_in_hse06_ev": 1.36}, {"from_charge": "+1", "to_charge": "+2", "above_valence_edge_in_hse06_ev": 1.82, "below_conduction_edge_in_hse06_ev": 3.54}, {"from_charge": "+1", "to_charge": "0", "above_valence_edge_in_hse06_ev": 4.55, "below_conduction_edge_in_hse06_ev": 0.82}, {"from_charge": "0", "to_charge": "+1", "above_valence_edge_in_hse06_ev": 2.53, "below_conduction_edge_in_hse06_ev": 2.84}, {"from_charge": "−1", "to_charge": "0", "above_valence_edge_in_hse06_ev": 2.29, "below_conduction_edge_in_hse06_ev": 3.08}, {"from_charge": "−1", "to_charge": "−2", "above_valence_edge_in_hse06_ev": 4.69, "below_conduction_edge_in_hse06_ev": 0.68}, {"from_charge": "−2", "to_charge": "−1", "above_valence_edge_in_hse06_ev": 2.87, "below_conduction_edge_in_hse06_ev": 2.5}], "u_by_charge_in_hse06_ev": {"+1": 0.64, "0": 0.18, "−1": 0.07}, "states_in_hse06": [{"charge": "+2", "unpaired_electrons": 2, "carriers": "on or beside the defect", "lowest_of_the_charges_tried_at_fermi_levels": "below 2.91 eV", "formation_energy_in_r2scan_ev": 3.34, "correction_included_in_hse06_ev": 0.32, "bonds_of_the_added_C": "O at 1.29, Hf at 2.31, La at 3.03 Å", "new_bonds_between_anions": ["O85–C110 at 1.29 Å"], "atoms_with_most_spin": [{"atom": "C110", "spin": 1.23}, {"atom": "O85", "spin": 0.34, "from_the_added_atom_angstrom": 1.3, "bonds": "C at 1.29, La at 2.45, La at 2.60, La at 2.60 Å"}], "other_minima": [{"uncorrected_energy_over_this_in_hse06_ev": 0.15, "unpaired_electrons": 0}], "unpaired_electrons_tried_in_either_method": [0, 2], "starts": {"HSE06": 2, "r²SCAN": 13}, "largest_force_ev_per_angstrom": 0.016, "relaxed_positions_of_atoms_that_moved_over_0.15_angstrom": {"La24": [10.55, 2.05, 2.68], "La27": [2.12, 1.03, 5.34], "La28": [2.56, 4.27, 2.72], "La32": [3.19, 9.52, 7.24], "La34": [10.89, 1.19, 8.49], "La37": [8.24, 2.73, 11.03], "La39": [11.71, 4.44, 6.07], "O42": [7.47, 2.83, 5.9], "O44": [3.72, 10.78, 5.48], "O55": [0.53, 1.15, 1.6], "O56": [0.49, 11.11, 4.58], "O57": [4.36, 1.95, 6.73], "O75": [3.36, 2.07, 3.54], "O81": [1.61, 2.33, 7.35], "O85": [-0.13, 2.26, 4.93], "O101": [8.83, 1.97, 1.3], "C110": [10.78, 1.94, 5.56]}}, {"charge": "+1", "unpaired_electrons": 1, "carriers": "on or beside the defect", "lowest_of_the_charges_tried_at_fermi_levels": "above 2.91 eV and below 3.55 eV", "formation_energy_in_r2scan_ev": 5.51, "correction_included_in_hse06_ev": 0.07, "bonds_of_the_added_C": "O at 1.36, Hf at 2.17, La at 3.05 Å", "new_bonds_between_anions": ["O85–C110 at 1.36 Å"], "atoms_with_most_spin": [{"atom": "C110", "spin": 0.64}, {"atom": "O85", "spin": 0.13, "from_the_added_atom_angstrom": 1.4, "bonds": "C at 1.36, La at 2.38, La at 2.48, La at 2.53 Å"}], "unpaired_electrons_tried_in_either_method": [1, 3], "starts": {"HSE06": 1, "r²SCAN": 17}, "largest_force_ev_per_angstrom": 0.043, "relaxed_positions_of_atoms_that_moved_over_0.15_angstrom": {"La24": [10.5, 2.03, 2.82], "La27": [2.09, 1.06, 5.33], "La28": [2.55, 4.26, 2.72], "La34": [10.9, 1.23, 8.42], "La39": [11.72, 4.35, 6.07], "O41": [1.27, 5.41, 4.44], "O42": [7.47, 2.8, 5.96], "O44": [3.72, 10.78, 5.45], "O55": [0.49, 1.16, 1.62], "O56": [0.5, 11.09, 4.59], "O57": [4.37, 1.95, 6.71], "O75": [3.38, 2.06, 3.53], "O81": [1.61, 2.34, 7.36], "O85": [-0.07, 2.3, 4.86], "O101": [8.81, 1.97, 1.32], "O108": [1.22, 7.95, 5.2], "C110": [10.75, 1.93, 5.46]}}, {"charge": "0", "unpaired_electrons": 0, "carriers": "on or beside the defect", "lowest_of_the_charges_tried_at_fermi_levels": "above 3.55 eV and below 3.73 eV", "formation_energy_in_r2scan_ev": 8.3, "bonds_of_the_added_C": "O at 1.44, Hf at 2.07, La at 2.61, La at 2.95 Å", "new_bonds_between_anions": ["O85–C110 at 1.44 Å"], "other_minima": [{"uncorrected_energy_over_this_in_hse06_ev": 0.54, "unpaired_electrons": 2}], "unpaired_electrons_tried_in_either_method": [0, 2], "starts": {"HSE06": 2, "r²SCAN": 15}, "largest_force_ev_per_angstrom": 0.012, "relaxed_positions_of_atoms_that_moved_over_0.15_angstrom": {"Hf5": [8.83, 1.19, 5.8], "Hf15": [2.34, 0.93, 8.65], "La24": [10.51, 2.03, 2.92], "La27": [2.04, 1.08, 5.35], "La28": [2.55, 4.26, 2.74], "La39": [11.64, 4.31, 6.0], "O41": [1.25, 5.42, 4.42], "O49": [10.32, 4.27, 7.86], "O55": [0.49, 1.17, 1.63], "O56": [0.52, 11.06, 4.58], "O70": [0.91, 0.82, 9.91], "O75": [3.37, 2.06, 3.54], "O81": [1.58, 2.33, 7.41], "O85": [-0.01, 2.3, 4.88], "O108": [1.2, 7.95, 5.22], "C110": [10.74, 1.93, 5.51]}}, {"charge": "−1", "unpaired_electrons": 1, "carriers": "on or beside the defect", "lowest_of_the_charges_tried_at_fermi_levels": "above 3.73 eV and below 3.80 eV", "formation_energy_in_r2scan_ev": 11.05, "correction_included_in_hse06_ev": 0.08, "bonds_of_the_added_C": "Hf at 2.12, La at 2.54, La at 2.57, La at 2.85 Å", "atoms_with_most_spin": [{"atom": "C110", "spin": 0.75}], "unpaired_electrons_tried_in_either_method": [1], "starts": {"HSE06": 1, "r²SCAN": 13}, "largest_force_ev_per_angstrom": 0.039, "relaxed_positions_of_atoms_that_moved_over_0.15_angstrom": {"O72": [8.56, 0.88, 7.86], "O81": [1.66, 2.42, 7.3], "C110": [10.64, 1.92, 5.87]}}, {"charge": "−2", "unpaired_electrons": 0, "lowest_of_the_charges_tried_at_fermi_levels": "above 3.80 eV", "formation_energy_in_r2scan_ev": 14.07, "correction_included_in_hse06_ev": 0.32, "bonds_of_the_added_C": "Hf at 2.04, La at 2.46, La at 2.51, La at 2.79 Å", "unpaired_electrons_tried_in_either_method": [0], "starts": {"HSE06": 1, "r²SCAN": 8}, "largest_force_ev_per_angstrom": 0.005, "relaxed_positions_of_atoms_that_moved_over_0.15_angstrom": {"O42": [7.26, 2.67, 6.24], "O49": [10.35, 4.42, 7.79], "O62": [7.89, 8.83, 4.7], "O72": [8.58, 0.81, 7.85], "O81": [1.62, 2.43, 7.34], "O95": [9.47, 10.66, 5.78], "C110": [10.61, 1.93, 5.89]}}]}